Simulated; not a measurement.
{"formula": "SrGd2O4", "space_group": "Pnma", "property": "surface energy and band edges", "of": {"face": "(1 0 1)", "terminations": ["O (out of SrO2), with Gd at 1.56 Å beneath it as cut", "O, with O at 0.14 Å, Gd at 0.29 Å, O at 0.59 Å, SrO (out of SrO2) at 0.92 Å and Gd at 1.45 Å beneath it as cut"]}, "method": {"name": "r²SCAN on a slab", "program": "dft"}, "notes": ["The cut isn't flat, but goes round some atoms.", "The cut breaks 14.6 Sr–O (2.63 to 2.94 Å) and 7.3 Gd–O (2.28 to 2.29 Å) bonds per nm², for the two new faces together.", "The slab's two sides differ, so its energy and stress are their means, and any pair of numbers is in the order of the terminations.", "The slab is bare and stoichiometric. A learned potential (PET-OMat, with Tb for Gd) chose its cut.", "The remaining notes are on the crystal's structure and ground state.", "The gap in r²SCAN is typically 20 to 30% too narrow, by our tests.", "r²SCAN can choose the wrong magnetic order, or give one to a crystal that really has none."], "caution": "Some of these results are doubtful; see the notes after them.", "values": {"mean_surface_energy_J_per_m2": null, "ionisation_energy_eV": null, "electron_affinity_eV": null}, "structure": {"cell": {"a": 10.131, "b": 3.47, "c": 12.054}, "sites": [["Sr", "4c", 0.2508, 0.25, 0.1487], ["Gd", "4c", 0.4176, 0.25, 0.3888], ["Gd", "4c", 0.4255, 0.25, 0.8875], ["O", "4c", 0.009, 0.25, 0.2841], ["O", "4c", 0.1302, 0.25, 0.5185], ["O", "4c", 0.2146, 0.25, 0.8195], ["O", "4c", 0.4273, 0.25, 0.5794]], "relaxed_in": "r²SCAN", "starting_structure": "a measured one from the Crystallography Open Database", "slab": {"atoms": 84, "thickness_A": 23.3, "surface_cell": {"a": 3.47, "b": 15.75, "gamma": 90.0}}}, "ground_state": {"method": "r²SCAN", "program": "dft", "energy_above_hull_meV_per_atom": 0, "magnetic_order": "antiferromagnetic"}, "notes_on_the_results": {"notes": ["As cut, the slab has an electric field inside, from a polar cut or from charge that passes between its sides, and it wasn't relaxed. Another termination of this face needn't have one. Such a field tilts a slab's levels, and makes its energy depend on its thickness. So its figures are unreliable, and none is given as a value."], "on_the_method": {"known_error": "None applies, since it gives no value."}}, "run_times": {"this_property": ["The learned potential PET-OMat, first guess at the structure, which DFT may not use (28 atoms): 8 s on 4 vCPUs (Intel Xeon).", "The learned potential PET-OMat, screening and relaxations of candidate slabs, 4 runs: from 58 s (at most 96 atoms, 1 face) to 8.0 min (at most 200 atoms, 7 faces) on 16 vCPUs, summing to 13 min.", "r²SCAN relaxation in a fixed cell, 6 runs (spin-polarised, cell with vacuum): from 4.8 min (28 atoms, 10 k-points, 8 steps) to 80 min (84 atoms, 14 k-points, 8 steps) on 16 vCPUs, summing to 3.6 h.", "r²SCAN single point, 3 runs (28 atoms, spin-polarised): from 93 s (24 k-points) to 4.1 min (12 k-points, cell with vacuum) on 4 vCPUs (AMD EPYC), summing to 8.5 min.", "r²SCAN single point, 12 runs (spin-polarised): from 33 s (28 atoms, 36 k-points) to 29 min (84 atoms, 18 k-points, cell with vacuum) on 16 vCPUs, summing to 1.7 h.", "r²SCAN single point (84 atoms, 64 k-points, spin-polarised, cell with vacuum): 49 min on 32 vCPUs (AMD EPYC).", "r²SCAN single point with band energies, 3 runs (bands at 23 k-points, spin-polarised, cell with vacuum): from 10 min (56 atoms, 12 k-points) to 59 min (84 atoms, 18 k-points) on 16 vCPUs (AMD EPYC), summing to 1.7 h.", "r²SCAN single point with band energies, 2 runs (28 atoms, bands at 1 k-point, spin-polarised): 98 s (12 k-points) and 2.0 min (24 k-points) on 4 vCPUs (AMD EPYC).", "HSE06 single point with band energies (28 atoms, 12 k-points, bands at 1 k-point, spin-polarised): 7.3 min on 16 vCPUs (AMD EPYC).", "HSE06 single point, 2 runs (spin-polarised, cell with vacuum): 24 min (28 atoms, 8 k-points) and 51 min (56 atoms, 4 k-points) on 16 vCPUs (AMD EPYC).", "HSE06 single point (56 atoms, 10 k-points, spin-polarised, cell with vacuum): 87 min on 32 vCPUs (AMD EPYC).", "Together these used 210 vCPU-hours.", "These runs were for 4 cuts of its faces together."]}}